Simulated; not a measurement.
{"property": "binding energies and charge levels of a defect pair", "host": "wurtzite ZnO", "formula": "ZnO", "space_group": "P6_3mc", "defect": "Ga on a site of Zn next to a vacancy of O", "symbol": "Ga_Zn–v_O", "method": "The defects' values and the gaps are calculated by DFT, and not measured. The main ones are the hybrid HSE06's, with PBE0's and r²SCAN's beside them where those were obtained. The program is the DFT code, a plane-wave PAW code, at 420 eV, with one mean-value k-point in each supercell. In every functional the cell is held at r²SCAN's lattice, and the host's sites and the distances between them are r²SCAN's. At each charge r²SCAN relaxed many starts in the small cell (sites, bonds made or broken, spins and random moves), and the best of those in the main cell. HSE06 then relaxed the best few at the charges that might be stable, with further starts where a carrier might settle on one atom. PBE0, whose gap is wider, relaxed HSE06's lowest states again. Charged cells have Kumagai and Oba's correction (Phys. Rev. B 89, 195205), by our own code, with the static permittivity. Band edges are the perfect crystal's in the same functional, a hybrid's from a coarse mesh plus r²SCAN's change to a fine one, and they aren't shifted to the measured gap. As a check of the size, r²SCAN's lowest structures were relaxed again in the large cell. There is no spin–orbit coupling, dispersion term or vibrational energy. Each run's spin is collinear and fixed. Open shells with no net spin were tried only on dangling bonds in a covalent crystal, or where some moments had turned over by themselves. Holes on separate anions were mostly tried only with parallel spins, so their net spin is undecided.", "known_error": "Against 60 measured levels of pairs, most of them in Si and none a deep one in an oxide, this method's HSE06 missed by 0.09 eV on average and by at most 0.42, so close levels or spins may be in the wrong order, and 14 of the 60 came out metastable or at or beyond a band's edge. Against 18 measured binding energies HSE06 missed by 0.21 eV on average and by at most 0.74, nearly always binding too strongly. Other functionals' values weren't checked against measurements. Levels in wide-gap oxides and nitrides are probably less sure, since they move with the share of exact exchange. The large cell moved about 95% of r²SCAN's levels and bindings by 0.09 eV or less, though it tends to move a layered host's further. Searching 61 defects again, with three times the random moves, found a lower state in HSE06 for 5 of them, by 0.2 to 0.5 eV, and at 7 of 183 stable charges.", "definitions": "The two parts are nearest neighbours of their kinds of site, and an interstitial lies beside its partner or on an atom beside it. A binding energy is the separate parts' energy less the pair's, so it's positive where they attract. At a fixed charge the parts share it in the cheapest way that their counted states allow, which may leave a hole (h⁺) or an electron (e⁻) to the crystal. At a given Fermi level each has its own stable charge, and electrons come and go at that level. A neutral defect is the lowest of its neutral state and its charged ones with their carriers given to the crystal, at the band's edge or self-trapped. Each charge has the lowest sites, shape and spin that were found for it, so a level may join states on unlike sites. Levels are thermodynamic. Stable charges, structures and unlabelled values are HSE06's. A level at or just beyond an edge is of a localised state, and may lie inside the real gap, above all where HSE06's is too narrow. Another functional's values are for the same charges, from its own valence band, and may lie outside its own gap. They're left out where no such state was obtained in it, or its lowest isn't counted. A state isn't counted if a carrier has over 30% of its weight spread on the far half of the atoms, so shallow, hydrogen-like levels are missing, and such a donor or acceptor shows as charged across the gap. Nor is one in which the host breaks down at an extreme charge, by joining its anions with more holes than the parts bring or by further atoms leaving their sites, though most that have a milder charge's shape do count, as do most pairs with v_O at +2. Such states weren't searched in full. A state's energy is its cell's less the perfect cell's, with its electrons exchanged at the valence band's top and no reservoir for its atoms. Its nearest atoms are in Å from its middle. An atom's moment is the spin in its share of the cell, which can be a neighbour's dangling bond's. A small v is a vacancy.", "notes_with_values_in_HSE06_unless_they_name_another_method": [], "band_gap_eV": {"HSE06": 2.53, "PBE0": 3.21, "r2SCAN": 1.24}, "binding_energies": {"at_fixed_charge": [{"reaction": "Ga_Zn(+1) + v_O(+2) → Ga_Zn–v_O(+3)", "binding_eV": {"HSE06": -1.14, "PBE0": -1.15, "r2SCAN": -1.15, "r2SCAN_in_the_large_cell": -1.18}}, {"reaction": "Ga_Zn(+1) + v_O(0) → Ga_Zn–v_O(+1)", "binding_eV": {"HSE06": -0.41, "PBE0": -0.41, "r2SCAN": -0.45, "r2SCAN_in_the_large_cell": -0.45}}], "by_fermi_level_in_HSE06": [{"fermi_level": "the valence band's top", "reaction": "Ga_Zn(+1) + v_O(+2) → Ga_Zn–v_O(+3)", "binding_eV": {"HSE06": -1.14}}, {"fermi_level": "mid-gap", "reaction": "Ga_Zn(+1) + v_O(+2) + 2 e⁻ → Ga_Zn–v_O(+1)", "binding_eV": {"HSE06": -1.14}}, {"fermi_level": "the conduction band's bottom", "reaction": "Ga_Zn(+1) + v_O(0) → Ga_Zn–v_O(+1)", "binding_eV": {"HSE06": -0.41}}], "between_neutral_defects_in_HSE06": {"binding_eV": {"HSE06": -0.41}, "with_their_carriers_in_the_crystal": ["Ga_Zn–v_O(+1)", "Ga_Zn(+1)"]}, "further_apart_in_r2SCAN": {"charge": 3, "about": "Some pairings beyond nearest neighbours, on the nearest pair's kinds of site, each relaxed once at its spin, with no search. A negative energy means that it's bound more strongly.", "pairings": [{"sites_apart_Å": 3.23, "energy_above_the_nearest_pair_eV": {"r2SCAN": -0.31}}, {"sites_apart_Å": 3.79, "energy_above_the_nearest_pair_eV": {"r2SCAN": -0.47}}, {"sites_apart_Å": 3.79, "energy_above_the_nearest_pair_eV": {"r2SCAN": -0.46}}, {"sites_apart_Å": 4.57, "energy_above_the_nearest_pair_eV": {"r2SCAN": -0.5}}]}}, "stable_charges_in_HSE06": [3, 1], "charge_transition_levels": [{"transition": "(+3/+1)", "above_valence_band_eV": {"HSE06": 1.26, "PBE0": 1.63, "r2SCAN": 0.32, "r2SCAN_in_the_large_cell": 0.3}, "below_conduction_band_in_HSE06_eV": 1.27}], "levels_of_metastable_charges_between": [{"transition": "(+3/+2)", "above_valence_band_eV": {"HSE06": 1.71, "r2SCAN": 0.71}, "below_conduction_band_in_HSE06_eV": 0.82}, {"transition": "(+2/+1)", "above_valence_band_eV": {"HSE06": 0.81, "r2SCAN": -0.06}, "below_conduction_band_in_HSE06_eV": 1.72}], "parts_alone": {"Ga_Zn": {"stable_charges_in_HSE06": [1], "charge_transition_levels": []}, "v_O": {"stable_charges_in_HSE06": [2, 0], "charge_transition_levels": [{"transition": "(+2/0)", "above_valence_band_eV": {"HSE06": 1.63, "PBE0": 2.0, "r2SCAN": 0.67, "r2SCAN_in_the_large_cell": 0.66}, "below_conduction_band_in_HSE06_eV": 0.9}], "levels_of_metastable_charges_between": [{"transition": "(+2/+1)", "above_valence_band_eV": {"HSE06": 1.9, "PBE0": 2.27, "r2SCAN": 0.96, "r2SCAN_in_the_large_cell": 0.95}, "below_conduction_band_in_HSE06_eV": 0.63}, {"transition": "(+1/0)", "above_valence_band_eV": {"HSE06": 1.36, "PBE0": 1.73, "r2SCAN": 0.39, "r2SCAN_in_the_large_cell": 0.38}, "below_conduction_band_in_HSE06_eV": 1.17}]}}, "states": [{"method": "HSE06", "charge": 3, "stable_for_fermi_levels_eV": [0.0, 1.26], "net_spin_μB": 0, "structure": "One Ga lies 0.88 Å from a 4-fold site of Zn, with 4 O at 1.83 to 1.99 Å. A 4-fold site of O is empty, 2.86 Å from the Ga.", "energy_eV": {"HSE06": 98.873}, "of_which_Kumagai_Oba_correction_eV": 1.396, "nearest_atoms": ["Ga 0.00 0.00 -1.43", "O 1.57 -0.91 -1.19", "O -1.57 -0.91 -1.19", "O 0.00 1.81 -1.19", "O 0.00 0.00 -3.42", "Zn 1.97 -1.15 2.21", "Zn -1.97 -1.15 2.21", "Zn 0.00 2.30 2.23"], "next_state_found": {"method": "HSE06", "higher_by_eV": {"HSE06": 0.56}, "net_spin_μB": 0, "structure": "One Ga lies 0.56 Å from a 4-fold site of Zn, with 3 O at 1.79 Å. A 4-fold site of O is empty, 2.53 Å from the Ga."}}, {"method": "HSE06", "charge": 2, "stable_for_fermi_levels_eV": null, "net_spin_μB": 1, "structure": "One Ga lies on a 4-fold site of Zn, with 3 O at 1.86 Å. A 4-fold site of O is empty, 1.97 Å from the Ga. Its largest moments, in μB, are 0.38 on Ga.", "energy_eV": {"HSE06": 100.587}, "of_which_Kumagai_Oba_correction_eV": 0.662}, {"method": "HSE06", "charge": 1, "stable_for_fermi_levels_eV": [1.26, 2.53], "net_spin_μB": 0, "structure": "One Ga lies on a 4-fold site of Zn, with 3 O at 1.90 to 1.91 Å. A 4-fold site of O is empty, 1.75 Å from the Ga.", "energy_eV": {"HSE06": 101.396}, "of_which_Kumagai_Oba_correction_eV": 0.164, "nearest_atoms": ["Ga 0.00 -0.83 0.28", "Zn -1.56 1.71 0.33", "Zn 1.56 1.71 0.33", "O 1.50 -1.87 -0.24", "O -1.50 -1.87 -0.24", "O 0.00 -1.01 2.18", "Zn 0.00 0.81 -2.19"]}], "search": {"charges_tried": [-1, 0, 1, 2, 3], "r2SCAN_relaxations_in_the_small_cell": 234, "r2SCAN_relaxations_in_the_main_cell": 20, "HSE06_relaxations": 6}, "host_crystal": {"lattice": "relaxed in r²SCAN", "primitive_cell_Å": ["3.2351 0.0000 0.0000", "-1.6176 2.8017 0.0000", "0.0000 0.0000 5.2112"], "atoms_Å": ["Zn 0.0000 1.8678 5.2096", "Zn 1.6176 0.9339 2.6040", "O 0.0000 1.8678 1.9767", "O 1.6176 0.9339 4.5823"], "static_permittivity_in_r2SCAN_xx_yy_zz": [8.8, 8.8, 9.7], "supercells": {"small": {"atoms": 72, "nearest_image_Å": 10}, "main": {"atoms": 140, "nearest_image_Å": 12.4, "matrix": [[2, 4, -1], [1, -3, -1], [-4, -3, -1]], "k_point": [0.23, -0.23, 0.25]}, "large": {"atoms": 280, "nearest_image_Å": 16}}}, "run_times": ["search of many r²SCAN relaxations, four at a time, in the small cell, 10 runs (71 to 72 atoms): 297 to 947 s each on 16 vCPUs (AMD EPYC).", "r²SCAN relaxation, in the main cell, 26 runs: 40 to 519 s each on 8 vCPUs (AMD EPYC, Intel Xeon).", "HSE06 band edges, in the primitive cell (4 atoms): 8 s on 32 vCPUs (AMD EPYC).", "r²SCAN band edges, in the primitive cell, 2 runs (4 atoms): 5 to 10 s each on 32 vCPUs (AMD EPYC).", "HSE06 relaxation, in the main cell, 7 runs: 5 to 11 s each on one H100.", "r²SCAN relaxation, in the large cell: 57 s on 32 vCPUs (AMD EPYC).", "r²SCAN relaxation, in the large cell, 2 runs: 5 to 6 s each on one H100.", "PBE0 relaxation, in the main cell, 3 runs: 5 to 6 s each on one H100.", "PBE0 band edges, in the primitive cell (4 atoms): 7 s on 32 vCPUs (AMD EPYC)."]}